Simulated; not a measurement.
{"film": "organosilicate glass (SiCOH) with one methyl group to three Si", "guest": "Sc", "method": "Plane-wave PAW DFT in our DFT code, at Γ, in fixed periodic cells with one added atom of the guest. Many starts were proposed by a learned potential, and r²SCAN found every structure here, with a cutoff of 330 eV, coarse grids and a held total spin. Energies are single points at those structures, with a free spin and the program's search for lower electronic states, in r²SCAN, r²SCAN+rVV10 and PBEsol at 570 eV, and in HSE06 and DD-PBE0 at 510 eV. (The cutoffs are smooth, and the program's warnings quote their upper ends, 10% higher.) Another method may prefer another site, spin or path than r²SCAN's. DD-PBE0 is PBE0 with 1/ε∞ of exact exchange, here 0.48. A full shell with a wide gap was tested for a magnetic state only in r²SCAN. There is no spin–orbit coupling, and no thermal or zero-point term. A cell's highest filled and lowest empty Kohn–Sham levels are given where they lie at the guest, shifted for its images, which can put them outside the gap.", "cells": "The film is modelled by 5 periodic cells, with no surface, which were chosen from 12 for a low energy and a wide gap. Each was built from chosen groups, with no dangling bond, by Wooten, Winer and Weaire's bond switching on our own rough springs, at a chosen 1.72 g/cm³, so its chemistry is assumed, and a deposited film has more defects. The learned potential PET-MAD-S 1.6 then relaxed each, with or without a brief anneal, and kept whichever of 60 or more local disturbances lowered it, and r²SCAN+rVV10 relaxed it to zero stress. This record uses 3 of them.", "check_against_measurements": "We found no measured energy of solution or charge level to check these against. Ten ions' bonds in silica, two silicate glasses and As₂Se₃ were a mean of 3.7% from those in X-ray absorption, and mostly too long, which missed our mark of 3%. The measured ions have compensating charges nearby, which these lack, and six are in a glass of another composition.", "known_errors": "Cells scatter by a median 0.14 eV, and in 10 trials another seed's first search moved the stablest energy by a mean of 0.15 eV (each about 6% of a typical one), and at worst by 0.65 eV. In cells four times as large, 9 energies at charge +1 moved by a mean of 0.02 eV (about 1%), 16 at +2 by 0.10 eV (2%), and 10 at higher charges by 0.25 eV (5%), and at worst by 0.53 eV. About a tenth of charged sites have a potential that is centred away from the guest, and can be further off. VASP's r²SCAN, at the same structures, differed from 21 energies of solution by a mean of 0.04 eV (1.5%). A search twice as hard found a site over 0.1 eV lower for 16 of 81 charges, and ended that much higher for 3. Real films have rarer and deeper sites, and other defects, than a few small cells do, and their density may differ.", "film_alone": {"atoms_in_a_cell": {"Si": 30, "C": 10, "O": 55, "H": 30}, "density_g_per_cm3": 1.79, "r²SCAN_permittivity_at_Γ_as_a_median_of_three_cells": {"static": 3.27, "optical": 2.07}, "gap_at_Γ_eV": {"r²SCAN": 6.36, "r²SCAN+rVV10": 6.22, "PBEsol": 5.68, "HSE06": 7.25, "DD-PBE0": 10.12}}, "definitions": "An energy of solution is that of moving one atom from its own crystal (hcp Sc, relaxed in each semilocal method on a dense mesh), or from the vacuum, to the lowest site found in a cell. Any electrons go to or from the middle of that method's gap. A real contact sets another Fermi level, and each eV higher adds the charge × 1 eV, so a negative energy needn't mean that the metal dissolves. A charge is the whole cell's, and needn't be the guest's oxidation state. Its images are corrected by Kumagai and Oba's scheme. Charges from 0 to +2 were tried. A learned potential relaxed over 100 starts in a cell, in its voids and its bonds, and at each charge r²SCAN relaxed the lowest few and some others. In cell 1 r²SCAN also started from low sites found there for Y. The guest replaces no atom, so a slow reaction with the film could end lower. A charge has values only if r²SCAN leaves no loose electron, hole or spin in the film in at least half of the cells, though the film's own bonds may take up or give a pair of electrons. A level under 0 or over the gap lies in a band. Two of the film's atoms count as bonded up to 0.33 Å over their covalent radii's sum, unless both are Si, Ge, B or P and they share two or more N, O or C neighbours. A bond is listed as broken or made only if their distance also changes by over 0.5 Å, and a metal's contacts with metals, Si or Ge aren't listed.", "stablest_charge_at_mid-gap": {"r²SCAN": "+1", "r²SCAN+rVV10": "+1", "PBEsol": "+1", "HSE06": "+1", "DD-PBE0": "+1"}, "its_mean_energy_of_solution_eV": {"from_its_crystal": {"r²SCAN": -0.42, "r²SCAN+rVV10": -0.57, "PBEsol": -0.44}, "from_the_free_atom": {"r²SCAN": -4.43, "r²SCAN+rVV10": -4.77, "PBEsol": -4.98, "HSE06": -4.22, "DD-PBE0": -4.12}}, "references'_moments_μB": {"the_free_atom": 1.0, "an_atom_of_its_crystal": {"r²SCAN": 0.7, "r²SCAN+rVV10": 0.7, "PBEsol": 0.0}}, "mean_charge_levels_over_the_valence_edge_eV": {"r²SCAN": {"+2/+1": 2.03, "+1/0": 4.36}, "r²SCAN+rVV10": {"+2/+1": 2.04, "+1/0": 4.35}, "PBEsol": {"+2/+1": 1.43, "+1/0": 4.15}, "HSE06": {"+2/+1": 2.84, "+1/0": 5.11}, "DD-PBE0": {"+2/+1": 5.03, "+1/0": 6.88}}, "methods_agree_on": {"the_stablest_charge": true, "the_sign_from_its_crystal": true, "the_sign_from_the_free_atom": true}, "by_charge": {"0": {"mean_from_its_crystal_eV": {"r²SCAN": 0.76, "r²SCAN+rVV10": 0.67, "PBEsol": 0.86}, "mean_from_the_free_atom_eV": {"r²SCAN": -3.25, "r²SCAN+rVV10": -3.52, "PBEsol": -3.67, "HSE06": -2.73, "DD-PBE0": -2.3}, "r²SCAN_lowest_sites": {"cell 1": {"from_its_crystal_eV": 0.41, "film's_bonds_changed": {"broken": {"Si–O": 2}}, "neighbours_Å": "O 1.91, O 1.93, O 2.33, O 2.39, Si 2.67", "guest's_Bader_charge_e": 1.93, "cell's_moment_μB": 1.0, "guest's_Hirshfeld_moment_μB": 0.22, "highest_filled_level": {"over_the_film's_valence_edge_eV": 3.97, "share_on_the_guest": 0.2}, "lowest_empty_level": {"over_the_film's_valence_edge_eV": 5.46, "share_on_the_guest": 0.34}, "atoms_within_3.6_Å_of_the_guest_xyz": "O 1.42 0.97 -0.82; O -1.28 1.39 0.38; O 1.47 -0.88 1.58; O 1.32 -1.88 -0.64; Si -1.37 -1.36 -1.85; Si 2.14 -2.13 0.73; Si -1.77 2.70 -0.39; Si 2.21 1.62 -2.02; Si 2.14 0.06 2.76; O -0.23 -2.31 -2.68"}, "cell 2": {"from_its_crystal_eV": 0.78, "film's_bonds_changed": {"broken": {"Si–O": 2}}, "neighbours_Å": "O 1.92, O 1.93, O 2.11, O 2.11, O 2.46", "guest's_Bader_charge_e": 2.1, "cell's_moment_μB": 1.0, "guest's_Hirshfeld_moment_μB": 0.06, "highest_filled_level": {"over_the_film's_valence_edge_eV": 4.13, "share_on_the_guest": 0.03}, "lowest_empty_level": {"over_the_film's_valence_edge_eV": 5.73, "share_on_the_guest": 0.48}, "atoms_within_3.6_Å_of_the_guest_xyz": "O -1.70 -0.46 -0.74; O 0.17 1.44 1.27; O 1.47 -1.45 -0.39; O 1.01 0.62 -1.74; O -0.44 -1.32 2.03; Si 2.52 -0.37 -1.45; Si -1.14 2.02 1.99; Si 1.17 -3.07 -0.44; O -2.01 0.75 2.57; Si -1.88 -0.83 2.74; O -2.06 2.65 0.80; Si -2.88 -0.80 -1.78; Si 0.67 1.62 -3.02"}, "cell 3": {"from_its_crystal_eV": 1.09, "film's_bonds_changed": {"broken": {"Si–O": 2}}, "neighbours_Å": "O 1.94, O 1.98, O 2.09, O 2.25, O 2.27, O 2.66", "guest's_Bader_charge_e": 2.07, "cell's_moment_μB": 1.0, "guest's_Hirshfeld_moment_μB": 0.11, "highest_filled_level": {"over_the_film's_valence_edge_eV": 4.08, "share_on_the_guest": 0.08}, "lowest_empty_level": {"over_the_film's_valence_edge_eV": 5.65, "share_on_the_guest": 0.32}, "atoms_within_3.6_Å_of_the_guest_xyz": "O -1.17 -1.24 -0.92; O 0.01 1.43 -1.37; O 1.73 -0.76 -0.88; O -1.39 1.66 0.64; O 1.74 0.06 1.46; O 0.14 -1.78 1.97; Si -1.08 2.45 -0.84; Si 2.78 0.44 0.06; Si 1.72 -1.43 2.16; Si -1.66 -1.12 -2.43; Si 2.13 -2.13 -1.65; O -0.43 -0.68 -3.42; Si -2.01 2.09 2.10"}}}, "+1": {"mean_from_its_crystal_eV": {"r²SCAN": -0.42, "r²SCAN+rVV10": -0.57, "PBEsol": -0.44}, "mean_from_the_free_atom_eV": {"r²SCAN": -4.43, "r²SCAN+rVV10": -4.77, "PBEsol": -4.98, "HSE06": -4.22, "DD-PBE0": -4.12}, "r²SCAN_lowest_sites": {"cell 1": {"from_its_crystal_eV": -0.3, "charge_correction_in_that_eV": 0.49, "film's_bonds_changed": {"broken": {"Si–O": 1}}, "neighbours_Å": "O 1.88, O 2.25, O 2.35, O 2.36, O 2.56, Si 2.60", "guest's_Bader_charge_e": 1.94, "cell's_moment_μB": 0, "highest_filled_level": {"over_the_film's_valence_edge_eV": 1.67, "share_on_the_guest": 0.24}, "lowest_empty_level": {"over_the_film's_valence_edge_eV": 4.52, "share_on_the_guest": 0.77}, "atoms_within_3.6_Å_of_the_guest_xyz": "O 1.15 1.33 0.66; O 1.45 -1.70 -0.32; O -0.18 0.00 -2.34; O -1.36 1.63 -1.02; O -1.70 1.31 1.39; Si 1.08 -1.92 1.40; O -2.51 -1.60 -0.43; Si -0.86 1.52 -2.58; Si -2.16 2.34 0.20; Si 1.41 2.49 1.78; Si -0.24 -1.40 -3.27; Si -1.21 1.59 2.96; Si 2.16 -2.31 -1.66"}, "cell 2": {"from_its_crystal_eV": -0.59, "charge_correction_in_that_eV": 0.49, "film's_bonds_changed": {"broken": {"Si–O": 4}, "made": {"Si–O": 2, "Si–Si": 1}}, "neighbours_Å": "O 1.88, O 1.89, O 2.24, O 2.26, O 2.42, O 2.46", "guest's_Bader_charge_e": 2.09, "cell's_moment_μB": 0, "lowest_empty_level": {"over_the_film's_valence_edge_eV": 4.65, "share_on_the_guest": 0.74}, "atoms_within_3.6_Å_of_the_guest_xyz": "O 0.91 -0.39 1.60; O -0.72 1.63 0.63; O 1.60 0.28 -1.53; O -1.61 -1.45 0.63; O -1.37 -0.89 -1.79; O 1.17 -2.01 -0.80; Si -2.58 -1.28 -0.73; Si 2.46 -1.17 -1.37; Si 0.50 -0.64 3.13; Si 1.20 1.24 -2.84; Si -1.13 -2.64 1.77; Si -0.67 2.83 1.73; O -0.14 0.62 -3.48; O -3.50 0.04 -0.62"}, "cell 3": {"from_its_crystal_eV": -0.37, "charge_correction_in_that_eV": 0.5, "film's_bonds_changed": {"broken": {"Si–O": 1}}, "neighbours_Å": "O 1.87, O 2.20, O 2.21, O 2.25, O 2.25, O 2.26, O 2.56", "guest's_Bader_charge_e": 2.12, "cell's_moment_μB": 0, "highest_filled_level": {"over_the_film's_valence_edge_eV": 0.9, "share_on_the_guest": 0.0}, "lowest_empty_level": {"over_the_film's_valence_edge_eV": 4.4, "share_on_the_guest": 0.77}, "atoms_within_3.6_Å_of_the_guest_xyz": "O -0.98 -0.76 -1.40; O -0.99 1.94 0.33; O 0.71 -1.48 1.49; O 0.89 1.70 -1.16; O 1.79 -0.50 -1.27; O 2.00 0.56 0.89; O -1.64 -0.76 1.81; Si 2.51 1.04 -0.79; Si -0.37 2.71 -1.02; Si 2.25 -0.88 1.63; Si -0.70 -2.09 2.14; Si -1.28 -0.66 -2.98; Si -1.51 2.53 1.79; H -1.23 -3.33 0.13; O -0.24 2.29 2.74"}}}, "+2": {"mean_from_its_crystal_eV": {"r²SCAN": 0.73, "r²SCAN+rVV10": 0.5, "PBEsol": 0.96}, "mean_from_the_free_atom_eV": {"r²SCAN": -3.28, "r²SCAN+rVV10": -3.7, "PBEsol": -3.57, "HSE06": -3.43, "DD-PBE0": -4.09}, "r²SCAN_lowest_sites": {"cell 1": {"from_its_crystal_eV": 0.83, "charge_correction_in_that_eV": 1.92, "film's_bonds_changed": "none", "neighbours_Å": "O 2.26, O 2.29, O 2.31, O 2.34, O 2.37, H 2.45, O 2.48", "guest's_Bader_charge_e": 1.67, "cell's_moment_μB": 1.0, "guest's_Hirshfeld_moment_μB": 0.78, "highest_filled_level": {"over_the_film's_valence_edge_eV": 2.11, "share_on_the_guest": 0.76}, "lowest_empty_level": {"over_the_film's_valence_edge_eV": 3.28, "share_on_the_guest": 0.78}, "atoms_within_3.6_Å_of_the_guest_xyz": "O -1.67 -1.36 -0.68; O -0.39 1.96 -1.13; O 1.96 0.63 1.04; O -0.83 1.78 1.27; O 0.55 0.11 -2.30; H 0.45 -2.37 0.44; O -1.41 -1.03 1.76; C 1.21 -2.26 1.22; Si 2.54 -0.96 1.13; Si -1.21 2.77 0.02; Si -2.61 -1.41 0.71; Si 0.11 1.68 -2.68; H 0.73 -2.37 2.19; O -0.04 0.46 3.37; Si -2.01 -1.63 -2.29; Si -0.26 1.97 2.82; Si 0.83 -1.32 -3.12"}, "cell 2": {"from_its_crystal_eV": 0.45, "charge_correction_in_that_eV": 1.89, "film's_bonds_changed": "none", "neighbours_Å": "O 2.23, O 2.24, O 2.29, O 2.32, O 2.33, O 2.57", "guest's_Bader_charge_e": 1.66, "cell's_moment_μB": 1.0, "guest's_Hirshfeld_moment_μB": 0.82, "highest_filled_level": {"over_the_film's_valence_edge_eV": 2.09, "share_on_the_guest": 0.8}, "lowest_empty_level": {"over_the_film's_valence_edge_eV": 3.22, "share_on_the_guest": 0.78}, "atoms_within_3.6_Å_of_the_guest_xyz": "O -1.66 -1.31 0.71; O 1.69 0.31 -1.44; O 0.54 0.77 2.09; O 1.23 -1.89 -0.52; O -1.32 -0.88 -1.71; O -1.12 2.14 0.87; Si -2.57 -1.33 -0.70; Si 2.53 -1.13 -1.24; Si 0.06 2.36 1.97; Si -1.11 -2.40 1.90; Si 1.30 1.26 -2.77; O -0.35 -1.50 3.02; O -0.04 0.62 -3.40; Si 0.44 -0.18 3.46; Si -0.90 -0.75 -3.32; O -0.02 -3.37 1.20; Si 0.89 -3.48 -0.13"}, "cell 3": {"from_its_crystal_eV": 0.91, "charge_correction_in_that_eV": 1.92, "film's_bonds_changed": "none", "neighbours_Å": "O 2.26, O 2.29, O 2.30, H 2.34, O 2.42, O 2.46, O 2.50", "guest's_Bader_charge_e": 1.67, "cell's_moment_μB": 1.0, "guest's_Hirshfeld_moment_μB": 0.79, "highest_filled_level": {"over_the_film's_valence_edge_eV": 1.67, "share_on_the_guest": 0.76}, "lowest_empty_level": {"over_the_film's_valence_edge_eV": 3.04, "share_on_the_guest": 0.81}, "atoms_within_3.6_Å_of_the_guest_xyz": "O 1.31 1.67 0.78; O 0.71 -1.26 1.77; O -0.53 2.10 -0.78; H -1.95 0.41 1.24; O -0.77 -2.29 0.07; O 2.22 -0.65 -0.84; O -1.70 -0.80 -1.64; Si -0.97 -2.29 -1.59; C -2.85 -0.07 0.82; Si 0.50 2.97 0.18; Si 0.13 -2.76 1.35; O 0.54 -2.21 -2.18; Si 1.79 -1.19 -2.34; Si -3.05 -0.02 -1.03; H -2.90 -1.08 1.21; O 1.22 0.11 -3.13; Si 2.56 1.41 1.84; Si 1.07 -0.75 3.32; Si -1.69 2.51 -1.92"}}}}, "doubts": ["The cells are too small for a higher charge, which may be stabler."], "run_times": ["the guest's starting places, by geometry alone, 3 runs: 27 to 28 s each on 4 vCPUs (Intel Xeon).", "relaxations with a learned potential, and not DFT, 18 runs (126 atoms): 7 to 33 s each on one shared H100.", "relaxations at each charge, in r²SCAN at the searches' cutoff, in our DFT code, 3 runs (126 atoms): 110 to 151 s each on one H100.", "relaxations at each charge, in r²SCAN at the searches' cutoff, in our DFT code, 5 runs (126 atoms): 73 to 529 s each on 4 vCPUs (AMD EPYC, AMD EPYC 9755).", "relaxations of the film with the guest taken out, in r²SCAN at the searches' cutoff, in our DFT code, 4 runs (125 atoms): 357 to 620 s each on 4 vCPUs (AMD EPYC 9755).", "single points in r²SCAN, then r²SCAN+rVV10, then PBEsol, with the search for lower states, in our DFT code, 12 runs (125 to 126 atoms): 50 to 456 s each on 8 vCPUs (AMD EPYC, AMD EPYC 9755, Intel Xeon, Intel Xeon 6975P-C).", "single points in HSE06, then DD-PBE0, with the search for lower states, in our DFT code, 3 runs (125 atoms): 14 to 23 s each on one H200.", "single points in HSE06, then DD-PBE0, with the search for lower states, in our DFT code, 9 runs (126 atoms): 25 to 66 s each on one H100.", "single points in r²SCAN, with the search for lower states, in our DFT code (125 atoms): 64 s on 8 vCPUs (AMD EPYC 9755).", "the free atom in r²SCAN, in our DFT code (1 atoms): 70 s on 8 vCPUs (AMD EPYC).", "the free atom in r²SCAN+rVV10, in our DFT code (1 atoms): 98 s on 8 vCPUs (AMD EPYC).", "the free atom in PBEsol, in our DFT code (1 atoms): 54 s on 8 vCPUs (AMD EPYC).", "the free atom in HSE06, in our DFT code (1 atoms): 101 s on 8 vCPUs (AMD EPYC).", "the free atom in DD-PBE0, in our DFT code (1 atoms): 277 s on 8 vCPUs (AMD EPYC).", "the guest's own crystal, relaxed in r²SCAN, in our DFT code (2 atoms): 36 s on 8 vCPUs (AMD EPYC).", "the guest's own crystal, relaxed in r²SCAN+rVV10, in our DFT code (2 atoms): 35 s on 8 vCPUs (AMD EPYC).", "the guest's own crystal, relaxed in PBEsol, in our DFT code (2 atoms): 18 s on 8 vCPUs (AMD EPYC)."]}